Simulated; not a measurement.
{"formula": "SeF", "space_group": "P1", "property": "orbital make-up of the electronic states", "method": {"name": "r²SCAN+rVV10, with Löwdin's projections of the states", "program": "our DFT code", "known_error": "In our tests on 61 crystals, our DFT code and VASP agreed within 0.05 eV on a centre and 1 point on a share nine times in ten, but another choice of orbitals often changes a share by 10 to 60% of itself, and typically moves a centre by 0.1 eV, or by 0.3 for an early metal's d and 0.7 for a metal's p."}, "notes": ["Our DFT code projects the states on free atoms' orbitals, made orthogonal by Löwdin's method, and our own script averages over energy, so counts and shares are approximate.", "A shell's centre is the mean energy of the middle 80% of its filled states, over all its element's atoms, and its marks are the means around their 10% and 90% points. Its count includes its share of the bonds, so a formally empty shell has one too.", "What a shell has below the lowest energy that is counted, as in the 2s bands of N, O and F, is left out, so its count can be short.", "Energies are from the valence-band top, and states are counted down to −12 eV. A shell may have gaps between its marks, so its centre is a mean and needn't be a level. Weight in a distant band can pull a mark far out, and the centre too.", "The shares of the highest filled and the lowest empty state are means over any states that are degenerate with them. Those within 0.3 eV can differ, since a flatter band nearby can outweigh that state.", "The rest of the states lies in shells that aren't named, such as most elements' outer s, or in no orbital, as between the atoms.", "These states are calculated without spin–orbit coupling, which would split Se 4p.", "The remaining notes are on the crystal's structure and ground state.", "The gap of a halide in r²SCAN+rVV10 is typically 25 to 35% too narrow, by our tests."], "values": {"filled_shells": {"Se 4p": {"electrons_per_atom": 3.3, "centre_eV": -3.13, "lower_mark_eV": -7.3, "upper_mark_eV": -0.5}, "F 2p": {"electrons_per_atom": 5.3, "centre_eV": -5.16, "lower_mark_eV": -8.1, "upper_mark_eV": -3.4}}, "shares_within_0.3_eV_of_the_valence_band_top_percent": {"Se 4p": 93, "F 2p": 3, "the rest": 4}, "shares_within_0.3_eV_of_the_conduction_band_bottom_percent": {"Se 4p": 87, "F 2p": 1, "the rest": 12}, "shares_of_the_highest_filled_state_percent": {"Se 4p": 93, "F 2p": 3, "the rest": 4}, "shares_of_the_lowest_empty_state_percent": {"Se 4p": 86, "F 2p": 1, "the rest": 13}}, "structure": {"cell": {"a": 4.874, "b": 4.861, "c": 7.541, "alpha": 100.57, "beta": 103.21, "gamma": 105.19}, "sites": [["Se", "1a", 0, 0, 0], ["Se", "1a", 0.0069, 0.6572, 0.6195], ["Se", "1a", 0.3664, 0.8581, 0.189], ["Se", "1a", 0.5623, 0.6185, -0.0212], ["F", "1a", 0.131, 0.9684, 0.5235], ["F", "1a", 0.6583, 0.6945, 0.5509], ["F", "1a", 0.8182, 0.3326, 0.6877], ["F", "1a", 0.9585, 0.4286, 0.4031]], "relaxed_in": "r²SCAN+rVV10", "starting_structure": "a calculated one from the Alexandria database"}, "ground_state": {"method": "r²SCAN+rVV10", "program": "our DFT code", "energy_above_hull_meV_per_atom": 40, "magnetic_order": "none"}, "notes_on_the_results": {"notes": ["The remaining notes are on the crystal's structure and ground state.", "Another structure of this formula, one from Alexandria in space group P1 too but with its atoms arranged differently, lies 7 meV per atom below the crystal."]}, "run_times": {"this_property": ["Our DFT code, r²SCAN+rVV10 single point with density of states (8 atoms, 144 k-points, 1,248-point k-mesh for the density of states): 43 s on 16 vCPUs (AMD EPYC)."]}}